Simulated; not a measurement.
{"film": "amorphous In–Zn oxide (In:Zn = 1:3)", "defect": "one H in an oxygen vacancy", "method": "Plane-wave PAW DFT in VASP 6.6.1, with the potentials In_d, Ga_d_GW, Zn, O and H, at 450 eV, in a periodic amorphous cell of about 72 metal atoms, made self-consistent at the one k-point (¼, ¼, ¼). Each run begins with a rough one in PBEsol, which in a charged cell gives a BRMIX warning, as it starts from neutral atoms. Every run is a single point at a structure that r²SCAN relaxed in our DFT code, in a cell that a learned potential had quenched. A defect's structure is a minimum from a search about one site. It needn't be the lowest there, nor its charge the stable one. The cell has one defect for about 100 O, and a uniform background cancels any charge. Its O are matched to the perfect film's by the least movement, which also names any vacant site, and a distance from the defect is from the nearest of that site and its H. r²SCAN and LAK are meta-GGAs, and HSE06 is a screened hybrid. A shift is a core electron's binding energy, as XPS sees it, less its element's mean in the perfect cell. An initial-state shift has no hole, and is that of the depth of r²SCAN's 1s level, for the metals too. A shift with the hole comes from the cost in total energy of taking an electron from one atom's O 1s, In 3d, Ga 2p or Zn 2p shell and out of the cell, while the valence electrons relax, without spin, and the atoms and the other core electrons are held. That cost less the 1s level's depth is set against its mean over eight O, or two atoms of that metal, drawn at random from the perfect cell, and the difference is added to the initial-state shift. A defect's cell is aligned with the perfect one on the levels of the half of the atoms that lie furthest from the defect. The atoms described are any hydroxyl's O, the nearest metal to any H on metal and, where electrons are trapped, the nearby metal or pair of metals whose spheres gain most s electrons in r²SCAN. Beside an H, those must also match the metals that hold the electrons in our DFT code. If that leaves no O or no metal, the most changed one is added, which is that within 4 Å whose 1s level the defect moves most, up or down. In, Ga and Zn count as bonded to O within 2.65, 2.35 and 2.5 Å, and to H within 2.45, 2.2 and 2.25, and H to O within 1.3.", "film's_making": "The film is modelled by 7 cubic, periodic and stoichiometric cells of 153 atoms, with no surface and no hydrogen of their own. A learned potential cooled each from a melt, at 30 K/ps from 1,900 to 700 K, at no pressure. Most compositions were cooled more slowly, but those like this one then tend to crystallise. 3 more of this film's cells were dropped for beginning to crystallise. r²SCAN relaxed the cells to zero pressure, though a cube keeps a shear stress of about 1 GPa, and aged them: it put a vacancy (neutral, and +2) or a proton at each O, or a hydride beside each metal atom, relaxed, undid that and relaxed again, and kept any form that was over 0.04 eV lower with no O–O or metal–metal bond. A wider search can still find lower ones. A sputtered or ALD film isn't made so, and its structure may differ.", "known_errors": "An initial-state shift can have the wrong sign beside a defect: in our first 450 or so defects, r²SCAN's hole added 0.4 to 1.0 eV at a hydroxyl, and took 0.3 to 1.0 eV from a metal with trapped electrons, 0.2 ± 0.1 from a hydride's metal and 0.1 ± 0.2 from an O beside a vacancy. Beside a charged defect that was alone, with no free carriers, the shifts would be roughly 0.2 eV higher for each positive charge and lower for each negative one, which can be 100% of them, and that isn't added. The few drawn atoms leave the zero of the shifts with a hole unsure by about 0.04 eV, or 8% of a shift of 0.5 eV. In five defects' cells, a cutoff of 600 eV or four k-points moved r²SCAN's shifts by at most 0.01 eV, or 2% of their mean size. Between gases, such shifts were within about 5% of those of PySCF with all electrons, though each metal had only two or three gases. No larger cell was tried, and no second code has repeated a film.", "lab_check": "Against hydroxyls' measured O 1s shifts in eight crystalline hydroxides and oxyhydroxides, r²SCAN's were 14% (0.16 eV) off on average, mostly too small, which passes our bar of 25%. LAK's and HSE06's were 12% off. In amorphous InGaZnO₄, ZnGa₂O₄ and ZnAl₂O₄, seven separations of O 1s from a metal's line, less the same in that metal's own oxide, were 92% (0.23 eV) off in r²SCAN, which misses that bar, though the sources themselves scatter by 0.1 to 0.3 eV. The shifts of metal–metal bonds in GaSe and InSe had the right sign and were 33% too small, but are too few for a test. No shift at a vacancy or a hydride was checked.", "series": "XPS shifts: single H atoms in oxygen vacancies in amorphous In–Zn oxide (In:Zn = 1:3)", "cell": {"name": "cell 2, site 141", "atoms_with_no_defect": "In18 Zn54 O81", "side_Å": 12.27, "film's_density_g/cm³": 6.03}, "charge": "−1", "hydrogen_is": "H on metal", "metals_about_the_vacant_site_in_the_perfect_film": "InZn3", "atoms_within_4_Å_of_the_defect_or_described_below,_by_their_numbers_in_this_cell,_xyz_in_Å": "the vacant site: -2.87 1.50 -2.22; H 152: 0.00 0.00 0.00; Zn 32: -2.45 0.38 -1.34; Zn 18: 0.35 -1.53 0.26; Zn 23: -4.22 2.22 -1.41; Zn 31: -2.05 3.10 -1.89; Zn 56: -0.02 1.79 -0.57; O 91: -0.75 0.81 -2.13; Zn 61: 2.42 0.29 0.29; O 142: 1.75 -1.00 1.63; O 149: -2.17 3.47 -3.85; Zn 57: -1.62 1.65 -4.55; O 143: -2.55 -0.09 0.75; O 150: -3.28 -1.24 -2.11; O 128: 1.81 2.15 0.22; Zn 30: -1.77 1.23 1.89; Zn 27: -4.62 0.61 -4.35; O 136: 2.48 -0.50 -1.49; O 115: -2.72 0.04 -4.80; O 92: -0.11 1.11 2.87; O 133: -0.91 2.83 0.93; O 102: -4.86 3.94 -2.00; O 76: -0.82 -2.80 1.26; In 6: 1.11 0.16 -2.98; O 73: -4.73 2.49 -4.65; O 86: 0.98 -3.09 -0.77; O 137: -0.19 3.53 -1.68; Zn 50: -4.02 4.32 -3.77; O 134: -5.41 1.86 0.08; O 106: -2.61 4.37 -0.28; In 16: -4.62 -0.15 0.43; In 10: 0.92 2.81 2.06; In 4: 0.84 -0.52 3.55; In 15: -2.12 -1.75 -3.80; Zn 67: -2.56 -1.97 1.79; O 120: 0.29 1.59 -4.52; Zn 38: -5.19 -1.73 -2.51; Zn 34: 0.33 -3.03 -2.58", "about_this_form": ["A wider search in r²SCAN has since found a lower form at this site and charge.", "Its H is bonded as at charge +1, and metals nearby trap the two further electrons. Except in Ga-rich films with no In, such forms nearly always lie over their site's form at +1 in HSE06, even with the Fermi level at the conduction edge."], "atoms": [{"line": "O 1s of atom 91", "is": "the most changed O within 4 Å", "neighbours_(and_how_many_O_each_metal_has)": "Zn at 1.92 Å (3 O), Zn at 1.98 Å (4 O), In at 2.15 Å (6 O)", "from_the_defect_Å": 2.23, "in_the_perfect_film": "Zn at 1.95 Å (4 O), Zn at 1.98 Å (4 O), Zn at 2.01 Å (4 O), In at 2.22 Å (6 O)", "moved_from_there_Å": 1.41, "initial-state_shift_in_r²SCAN_eV": -0.47, "of_which_the_change_from_the_perfect_film_eV": -1.08, "shift_with_the_hole_eV": {"r²SCAN": -0.71, "LAK": -0.74, "HSE06": -0.76}}, {"line": "Zn 2p of atom 18", "is": "the nearest metal to an H on metal", "neighbours": "O at 1.97, 1.99 and 2.03 Å; H at 1.59 Å; nearest metal Zn at 2.75 Å", "from_the_defect_Å": 1.59, "in_the_perfect_film": "O at 1.97, 1.98, 2.00 and 2.01 Å; nearest metal Zn at 2.87 Å", "moved_from_there_Å": 0.17, "initial-state_shift_in_r²SCAN_eV": 0.19, "of_which_the_change_from_the_perfect_film_eV": 0.33, "shift_with_the_hole_eV": {"r²SCAN": -0.11, "LAK": -0.12, "HSE06": -0.16}}, {"line": "Zn 2p of atom 23", "is": "a metal with a share of the trapped electrons", "neighbours": "O at 1.92 and 1.94 Å; nearest metal Zn at 2.39 Å", "from_the_defect_Å": 1.74, "in_the_perfect_film": "O at 1.96, 2.00, 2.04, 2.20 and 2.29 Å; nearest metal Zn at 2.76 Å", "moved_from_there_Å": 1.08, "s_electrons_gained_in_r²SCAN": 0.18, "initial-state_shift_in_r²SCAN_eV": 1.28, "of_which_the_change_from_the_perfect_film_eV": 1.35, "shift_with_the_hole_eV": {"r²SCAN": 0.51, "LAK": 0.48, "HSE06": 0.47}}, {"line": "Zn 2p of atom 31", "is": "a metal with a share of the trapped electrons", "neighbours": "O at 1.92, 1.99 and 2.13 Å; nearest metal Zn at 2.39 Å", "from_the_defect_Å": 1.83, "in_the_perfect_film": "O at 1.95, 1.97, 1.99 and 2.05 Å; nearest metal Zn at 2.83 Å", "moved_from_there_Å": 0.33, "s_electrons_gained_in_r²SCAN": 0.05, "initial-state_shift_in_r²SCAN_eV": 0.77, "of_which_the_change_from_the_perfect_film_eV": 0.88, "shift_with_the_hole_eV": {"r²SCAN": 0.3, "LAK": 0.29, "HSE06": 0.25}}], "other_atoms_within_4_Å": {"columns": "the atom (and its neighbours), its distance from the defect in Å, its initial-state shift in r²SCAN, and the change in that from the perfect film, in eV", "rows": ["Zn 32 (3 O, was 4 O) 1.48 0.74 0.65", "Zn 56 (4 O and 1 H, was 4 O) 1.88 0.14 -0.03", "Zn 61 (4 O) 2.45 -0.36 0.00", "O 142 (InZn3) 2.59 -0.14 -0.21", "O 149 (Zn4) 2.65 0.29 0.35", "Zn 57 (4 O, was 5 O) 2.65 -0.16 0.06", "O 143 (InZn3) 2.66 0.01 -0.22", "O 150 (InZn3) 2.77 -0.05 -0.07", "O 128 (InZn3) 2.81 0.07 -0.08", "Zn 30 (4 O) 2.87 -0.27 -0.02", "Zn 27 (3 O, was 4 O) 2.89 0.60 0.35", "O 136 (InZn2) 2.94 -0.49 0.04", "O 115 (InZn3) 2.96 0.03 0.06", "O 92 (In2Zn) 3.08 -0.53 -0.05", "O 133 (InZn4) 3.11 -0.54 -0.05", "O 102 (InZn3) 3.16 -0.18 0.24", "O 76 (Zn4) 3.18 0.10 0.00", "In 6 (6 O) 3.18 -0.21 -0.10", "O 73 (InZn3, was InZn4) 3.22 -0.09 0.05", "O 86 (Zn4) 3.33 -0.28 0.08", "O 137 (InZn3) 3.40 -0.33 -0.16", "Zn 50 (5 O) 3.41 -0.16 0.05", "O 134 (InZn3) 3.45 0.35 0.31", "O 106 (InZn3) 3.48 0.07 -0.04", "In 16 (5 O) 3.58 0.23 0.04", "In 10 (6 O) 3.61 -0.38 -0.03", "In 4 (5 O) 3.69 -0.32 0.11", "In 15 (5 O) 3.69 0.28 0.05", "Zn 67 (5 O) 3.70 -0.26 0.04", "O 120 (In2Zn2) 3.91 -0.39 -0.32", "Zn 38 (4 O) 3.99 -0.11 0.01", "Zn 34 (4 O) 3.99 -0.14 0.09"]}, "initial-state_shifts_in_r²SCAN_of_the_cell's_80_O": {"mean_change_from_the_perfect_film_of_the_18_within_4_Å_eV": -0.06, "greatest_eV": {"here": 0.53, "at_the_same_sites_in_the_perfect_film": 0.61}, "number_over_+0.8_eV": {"here": 0, "at_the_same_sites_in_the_perfect_film": 0}}, "rough_addition_to_the_shifts_beside_the_defect_if_it_were_alone,_with_no_background_or_free_carriers,_as_a_point_charge_in_the_film's_calculated_static_permittivity_eV": -0.21, "mean_seconds_for_one_hole_on_16_vCPUs,_with_the_last_two_starting_from_r²SCAN's_orbitals": {"the start in PBEsol": 154, "r²SCAN": 251, "LAK": 413, "HSE06": 1682}, "run_times": ["r²SCAN ground state, with core levels and field gradients, in VASP, 2 runs (153 atoms): 330 to 742 s each on 16 vCPUs (Intel Xeon).", "single points with a core hole in r²SCAN, then LAK, then HSE06, in VASP, 4 runs (153 atoms): 2,251 to 2,789 s each on 16 vCPUs (AMD EPYC, Intel Xeon).", "LAK ground state, with core levels and field gradients, in VASP (153 atoms): 522 s on 16 vCPUs (Intel Xeon).", "HSE06 ground state, with core levels and field gradients, in VASP (153 atoms): 2,215 s on 16 vCPUs (AMD EPYC)."]}